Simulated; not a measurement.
{"formula": "Ti4VFe5", "space_group": "P4/mmm", "property": "relaxed structure and formation energy", "method": {"name": "r²SCAN", "program": "dft", "known_error": "On magnetic metals in our tests, it missed measured formation enthalpies by 0.08 eV per atom and volumes by 2% on average. Its competing phases and elements may have used any of our builds. Put on one zero, their energies agreed within 0.13 meV per atom in nine of ten, but about one magnetic run in fifty ended in another state."}, "notes": ["A learned potential took the relaxation's first steps, and DFT finished it. No distortion of lower symmetry was looked for, except any that an order of spins or orbitals brings, so the crystal may be unstable against one.", "The hull is built from a list of measured and predicted phases of these elements, in the same method. Most of those were relaxed by a learned potential and then loosely by DFT, which in a few left the potential's cell as it was.", "In our tests the cohesive energies of 22 transition metals missed by 0.4 eV per atom on average, and a compound carries its elements' errors in proportion.", "The states at the Fermi level are averaged over about 0.1 eV.", "A label such as Ti1 counts that element's sites, in the structure's order.", "The formation energy is relative to ω-Ti (lower in r²SCAN than its usual form), bcc V and ferromagnetic bcc Fe.", "Our list of phases has no other structure of this formula, so none was compared.", "r²SCAN puts the magnetic metals Cr, Fe and Co too low in energy beside many of their compounds, so one that has been made can seem unstable, most of all where that element is among its competing phases. In our tests, the formation energies of CoSb, Co₂P, Zr₂Co, HfCo₂, FeGe, FeSi and Cr₃Si lay about 0.1 to 0.2 eV per atom above measured ones, but those of Pt's alloys with Cr or Fe (CrPt₃, FePt, FePt₃ and Fe₃Pt) lay about as far below.", "r²SCAN can give a metal moments that are too large, or that the real one lacks, and can choose the wrong order."], "values": {"formation_energy_eV_per_atom": -0.187, "energy_above_hull_meV_per_atom": 20, "cohesive_energy_eV_per_atom": 4.86, "band_gap_eV": 0.0, "states_at_fermi_level_per_eV_per_atom": 0.58, "unenhanced_sommerfeld_coefficient_mJ_per_K2_per_mol_of_atoms": 1.36, "density_g_per_cm3": 6.5, "volume_Å3_per_atom": 13.32, "magnetic_order": "ferrimagnetic", "kind_of_order_is_decided_in_this_method": true, "net_moment_μB_per_formula_unit": 2.73, "dimensions_of_bonding": 3, "is_polar": false, "nearest_neighbours_Å": {"V–Fe": 2.54, "Ti–Fe": 2.57}, "neighbours": {"Ti1": "8 Fe (4 at 2.57 and 4 at 2.63 Å), 5 Ti (4 at 2.98 and 1 at 2.99 Å) and 1 V at 3.00 Å", "Ti2": "8 Fe (4 at 2.59 and 4 at 2.60 Å) and 6 Ti (4 at 2.98, 1 at 2.99 and 1 at 3.00 Å)", "V": "8 Fe at 2.54 Å, 4 V at 2.98 Å and 2 Ti at 3.00 Å", "Fe1": "8 Ti at 2.59 Å and 6 Fe (4 at 2.98 and 2 at 3.02 Å)", "Fe2": "4 V at 2.54 Å, 4 Ti at 2.63 Å and 6 Fe (1 at 2.84, 4 at 2.98 and 1 at 3.05 Å)", "Fe3": "8 Ti (4 at 2.57 and 4 at 2.60 Å) and 6 Fe (4 at 2.98, 1 at 3.02 and 1 at 3.05 Å)"}, "lowest_mixture_of_other_formulas": [{"formula": "TiFe", "space_group": "Pm-3m", "share_of_atoms": 0.667, "formation_energy_eV_per_atom": -0.228, "structure_is_from": "the Materials Project"}, {"formula": "TiFe2", "space_group": "Fd-3m", "share_of_atoms": 0.2, "formation_energy_eV_per_atom": -0.218, "structure_is_by_analogy": true}, {"formula": "V3Fe", "space_group": "P4/mmm", "share_of_atoms": 0.133, "formation_energy_eV_per_atom": -0.085, "structure_is_by_analogy": true}], "energy_above_that_mixture_meV_per_atom": 20}, "structure": {"cell": {"a": 2.982, "c": 14.974}, "sites": [["Ti", "2g", 0, 0, 0.2], ["Ti", "2g", 0, 0, 0.3999], ["V", "1a", 0, 0, 0], ["Fe", "1d", 0.5, 0.5, 0.5], ["Fe", "2h", 0.5, 0.5, 0.0948], ["Fe", "2h", 0.5, 0.5, 0.2985]], "relaxed_in": "r²SCAN", "before_relaxation": {"source": "a calculated one from the Alexandria database", "space_group": "P4/mmm", "cell": {"a": 2.938, "c": 14.664}, "sites": [["Ti", "2g", 0, 0, 0.1975], ["Ti", "2g", 0, 0, 0.399], ["V", "1a", 0, 0, 0], ["Fe", "1d", 0.5, 0.5, 0.5], ["Fe", "2h", 0.5, 0.5, 0.095], ["Fe", "2h", 0.5, 0.5, 0.2982]]}}, "notes_on_the_results": {"notes": ["The TiFe₂ in the mixture lies 7 meV per atom below a measured form, which is in space group P6_3/mmc (COD 1539904).", "The relaxed crystal is itself among the listed phases, one from Alexandria."]}, "run_times": {"relaxation_and_ground_state": ["The learned potential PET-OMat, first guess at the structure, which DFT may not use (10 atoms): 9 s on 4 vCPUs (Intel Xeon).", "r²SCAN single point, 2 runs (10 atoms, spin-polarised): 30 s (64 k-points) and 38 s (256 k-points, light settings) on 4 vCPUs (AMD EPYC).", "r²SCAN relaxation, 4 runs: from 9 s (10 atoms, 324 k-points, 5 steps) to 84 s (20 atoms, 243 k-points, spin-polarised, 10 steps) on 16 vCPUs (AMD EPYC), summing to 3.1 min.", "r²SCAN single point, 91 runs (10 atoms): from 8 s (288 k-points, light settings) to 72 s (288 k-points, spin-polarised, light settings) on 4 vCPUs, summing to 47 min.", "r²SCAN single point, 4 runs (20 atoms, spin-polarised): from 10 s (144 k-points, light settings) to 42 s (392 k-points) on 16 vCPUs, summing to 80 s.", "r²SCAN single point with band energies (10 atoms, 676 k-points, bands at 169 k-points, spin-polarised): 24 s on 16 vCPUs (AMD EPYC).", "Together these used 4.5 vCPU-hours."]}}